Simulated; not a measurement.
{"material": "VSn₂ on c-BN(001)", "family": "contacts to nitride semiconductors", "design": {"semiconductor": "c-BN", "face": "(001)", "contact": "VSn2"}, "name": "VSn₂ on c-BN(001)", "semiconductor": "c-BN", "semiconductor_face": "(001)", "contact": "VSn2", "contact_structure": "relaxed from COD 1528218", "contact_space_group": "Fddd", "spin": "none, so any magnetic order is left out", "terminating_element": null, "segregated_element": null, "method": "Periodic cells of alternating semiconductor and contact, each with two interfaces and its own orientation of the contact, which takes the strain. The learned potential PET-MAD chose each cell's endings and arrangement. Our DFT code then relaxed all but the semiconductor's middle in r²SCAN (PAW, 480 eV). A barrier joins r²SCAN's Fermi level to the bulk's HSE06 band edges through the electrostatic potential in that middle, with spin–orbit coupling in the valence edge. It and the interface energy are means of the cell's two interfaces. The interface energy is against the bulk semiconductor and the strained contact, whose strain energy is the learned potential's, at the chemical potentials given, which are in the middle of any range that is left free, and against the pure element for any added atoms. That with no reservoir has each cell at the potentials that favour it least, of those that the two crystals allow. A relaxation has settled once its forces are under 0.12 eV/Å and the next step promises under 0.03 eV, or once they are under 0.35 eV/Å and two steps have gained under 0.03 eV.", "check_against_measurements": {"summary": "This method failed its comparison with measurements on such contacts. Against published electron barriers of 13 contacts on GaN and AlN, it was 1.16 eV off (root mean square), though studies of n-type and p-type layers differ by more than that among themselves. Within one study, the difference between two contacts was 1.00 eV off, which is worse than the 0.42 eV of predicting none. AlGaN₂, BN, most compounds and interface energies are unchecked. That comparison came before the search was made to favour stoichiometric faces, and a rerun of most of its cases was still worse than predicting none. The calculated gaps of GaN and AlN are 3.15 and 5.61 eV, against a measured 3.43 (Liu et al., MRS Proceedings) and 6.02 (Physical Review B 82, 075208, 2010). So these values are this method's, and aren't known to be a real contact's.", "properties": {}}, "notes": ["with one cell, the barrier is that of the arrangement found, and another search could give a different one", "every interface is clean and at 0 K; the search lets the outer 3 to 4 Å of each crystal mix, which for a reactive metal can take up most or all of the contact, as that may be only 11 Å thick", "the search is short and can miss the lowest arrangement, and the barriers have no image lowering or band bending", "the k-mesh is shifted to leave out the zone's centre, so states at a band's very edge aren't sampled; a negative barrier means that the Fermi level lies in the band, and its size is rough", "VASP supplied the band edges' small steps from the k-mesh to the true extrema, and the spin–orbit shift", "in choosing the cells, any more or less N than a stoichiometric face has was priced at whichever end of the semiconductor's range of chemical potentials favours it least"], "electron_barrier_eV": 2.81, "hole_barrier_eV": 2.97, "hse06_band_gap_eV": 5.78, "interface_energy_J_per_m2": 4.36, "interface_energy_with_no_reservoir_J_per_m2": 4.43, "values_are": "means over the cells", "cells_without_a_result": 0, "barrier_standard_error_eV": 0.27, "barrier_standard_error_is": "from the 0.27 eV by which such a contact's cells usually scatter", "chemical_potentials_against_the_elements_eV": {"B": -1.32, "N": -1.32, "V": -0.15, "Sn": -0.08}, "cells": [{"contact_face": "(111)", "contact_strains_percent": [5.0, -5.2], "area_angstrom2": 52.2, "formula": "B72N72Sn22V14", "electron_barrier_eV": 2.81, "hole_barrier_eV": 2.97, "interface_energy_J_per_m2": 4.36, "rough_electron_barriers_at_the_semiconductors_upper_and_lower_faces_from_the_field_in_its_middle_eV": [2.97, 2.64], "k_mesh": [6, 4, 1], "largest_force_eV_per_angstrom": 0.276, "relaxation_settled": true, "thickest_mixed_layer_angstrom": 0.0, "contact_atoms": 36, "contact_atoms_over_3.6_angstrom_from_the_semiconductors": 20, "structure_from_the_learned_potential": {"lattice_angstrom": [[2.555, 5.11, 0.0], [-7.665, 5.11, 0.0], [-4.552, 0.108, 30.293]], "species": ["Sn", "V", "Sn", "Sn", "Sn", "V", "V", "Sn", "V", "Sn", "V", "V", "N", "N", "N", "N", "B", "B", "B", "B", "B", "B", "B", "B", "N", "N", "N", "N", "N", "N", "N", "N", "B", "B", "B", "B", "B", "B", "B", "B", "N", "N", "N", "N", "N", "N", "N", "N", "B", "B", "B", "B", "B", "B", "B", "B", "N", "N", "N", "N", "N", "N", "N", "N", "B", "B", "B", "B", "B", "B", "B", "B", "N", "N", "N", "N", "N", "N", "N", "N", "B", "B", "B", "B", "B", "B", "B", "B", "N", "N", "N", "N", "N", "N", "N", "N", "B", "B", "B", "B", "B", "B", "B", "B", "N", "N", "N", "N", "N", "N", "N", "N", "B", "B", "B", "B", "B", "B", "B", "B", "N", "N", "N", "N", "N", "N", "N", "N", "B", "B", "B", "B", "B", "B", "B", "B", "N", "N", "N", "N", "N", "N", "N", "N", "B", "B", "B", "B", "B", "B", "B", "B", "N", "N", "N", "N", "V", "Sn", "Sn", "V", "V", "Sn", "Sn", "V", "Sn", "Sn", "Sn", "Sn", "Sn", "Sn", "V", "Sn", "V", "V", "Sn", "V", "Sn", "Sn", "Sn", "Sn"], "cartesian_positions_angstrom": [[-3.261, 8.229, -11.918], [-2.844, 3.376, -11.841], [-0.991, 5.739, -11.785], [-4.538, 5.658, -11.408], [-0.264, 2.025, -11.106], [-4.974, 7.572, -9.615], [-1.416, 3.995, -9.6], [1.503, 4.748, -9.341], [-0.196, 6.662, -9.224], [-4.128, 3.812, -9.176], [-2.742, 6.23, -9.208], [-6.212, 5.514, -9.065], [-1.308, 2.584, -8.153], [-6.33, 7.4, -8.13], [-1.308, 5.296, -8.109], [-3.845, 7.518, -8.065], [0.012, 2.493, -7.359], [-0.135, 5.2, -7.209], [-5.128, 7.564, -7.202], [-2.46, 5.186, -7.176], [-2.394, 2.589, -7.177], [-7.345, 5.098, -7.162], [-2.738, 7.631, -7.132], [-5.426, 5.089, -7.111], [0.022, 3.862, -6.41], [-2.575, 3.871, -6.359], [0.002, 1.256, -6.333], [-5.099, 8.921, -6.343], [-5.12, 3.803, -6.318], [0.018, 6.426, -6.311], [-2.556, 6.403, -6.266], [-5.103, 6.331, -6.253], [1.28, 3.848, -5.452], [-1.253, 3.848, -5.426], [-3.83, 3.839, -5.417], [-1.25, 1.27, -5.415], [-6.405, 6.39, -5.386], [-1.259, 6.409, -5.376], [-3.86, 8.916, -5.374], [-3.846, 6.356, -5.363], [-1.264, 2.564, -4.533], [1.269, 2.564, -4.522], [-1.266, 5.112, -4.516], [1.281, 5.109, -4.515], [-3.825, 2.569, -4.51], [-6.395, 5.102, -4.502], [-3.833, 5.092, -4.496], [-3.844, 7.646, -4.492], [-5.121, 7.666, -3.597], [0.0, -0.002, -3.598], [-2.549, 5.106, -3.598], [-2.555, 7.669, -3.594], [-5.114, 5.106, -3.591], [0.002, 2.56, -3.608], [0.007, 5.11, -3.604], [-2.543, 2.56, -3.606], [-5.11, 8.942, -2.71], [0.0, 1.278, -2.71], [-2.555, 6.387, -2.71], [-5.11, 3.832, -2.71], [-5.11, 6.387, -2.71], [0.0, 3.832, -2.71], [0.0, 6.387, -2.71], [-2.555, 3.832, -2.71], [-3.832, 6.387, -1.807], [-3.832, 8.942, -1.807], [-1.278, 3.832, -1.807], [-1.278, 6.387, -1.807], [-3.832, 3.832, -1.807], [-6.387, 6.387, -1.807], [1.278, 3.832, -1.807], [-1.278, 1.278, -1.807], [-3.832, 7.665, -0.903], [-6.387, 5.11, -0.903], [-1.278, 5.11, -0.903], [-1.278, 7.665, -0.903], [-3.832, 5.11, -0.903], [-6.387, 7.665, -0.903], [1.278, 5.11, -0.903], [-1.278, 2.555, -0.903], [-2.555, 5.11, 0.0], [-2.555, 7.665, 0.0], [0.0, 2.555, 0.0], [0.0, 5.11, 0.0], [-2.555, 2.555, 0.0], [-5.11, 5.11, 0.0], [-5.11, 7.665, 0.0], [0.0, 0.0, 0.0], [-2.555, 6.387, 0.903], [-5.11, 3.832, 0.903], [0.0, 3.832, 0.903], [0.0, 6.387, 0.903], [-2.555, 3.832, 0.903], [-5.11, 6.387, 0.903], [-5.11, 8.942, 0.903], [0.0, 1.278, 0.903], [-1.278, 3.832, 1.807], [-1.278, 6.387, 1.807], [-6.387, 6.387, 1.807], [1.278, 3.832, 1.807], [-1.278, 1.278, 1.807], [-3.832, 3.832, 1.807], [-3.832, 6.387, 1.807], [-3.832, 8.942, 1.807], [-1.278, 5.11, 2.71], [-1.278, 7.665, 2.71], [-6.387, 7.665, 2.71], [1.278, 5.11, 2.71], [-1.278, 2.555, 2.71], [-3.832, 5.11, 2.71], [-3.832, 7.665, 2.71], [-6.387, 5.11, 2.71], [0.003, 2.551, 3.599], [-0.003, 5.12, 3.6], [-5.113, 5.115, 3.613], [-5.108, 7.649, 3.605], [0.008, -0.004, 3.608], [-2.554, 2.564, 3.606], [-2.556, 5.122, 3.608], [-2.56, 7.662, 3.609], [0.008, 3.834, 4.487], [-2.561, 3.845, 4.506], [-5.099, 8.926, 4.511], [-0.005, 1.274, 4.513], [0.007, 6.402, 4.511], [-2.55, 6.398, 4.524], [-5.118, 3.822, 4.523], [-5.117, 6.382, 4.529], [-1.27, 3.862, 5.345], [1.29, 3.814, 5.367], [-3.85, 3.855, 5.406], [-1.274, 1.286, 5.407], [-1.251, 6.411, 5.414], [-3.84, 6.392, 5.436], [-6.409, 6.37, 5.429], [-3.833, 8.907, 5.446], [1.266, 2.548, 6.29], [-1.253, 5.115, 6.288], [-3.854, 5.095, 6.307], [1.27, 5.128, 6.3], [-1.264, 2.588, 6.328], [-6.409, 5.074, 6.362], [-3.83, 7.646, 6.364], [-3.806, 2.564, 6.364], [-2.527, 2.89, 7.045], [-2.552, 5.149, 7.113], [0.01, 4.83, 7.121], [0.032, 2.902, 7.149], [-5.156, 10.038, 7.202], [-5.149, 7.605, 7.278], [-5.142, 5.064, 7.329], [-2.54, 7.629, 7.347], [-2.613, 6.274, 8.084], [-5.322, 8.861, 8.093], [-5.198, 6.34, 8.154], [-5.031, 3.796, 8.197], [0.589, 4.184, 9.061], [0.18, 1.451, 9.055], [-2.08, 3.805, 9.127], [-3.832, 6.066, 9.5], [-4.567, 3.729, 9.994], [-4.722, 8.491, 10.206], [-0.554, 6.426, 10.246], [1.75, 5.454, 11.468], [-5.718, 5.69, 11.61], [-0.162, 3.204, 11.699], [-2.811, 4.393, 12.321], [-2.729, 7.536, 12.708], [0.13, 6.21, 13.475], [-5.392, 8.681, 13.548], [0.361, 1.321, 13.683], [-5.018, 5.476, 14.743], [-2.267, 5.639, 14.728], [-3.518, 3.292, 14.823], [-0.733, 3.463, 15.08], [-6.125, 7.572, 16.199], [2.323, 5.225, 16.187], [-3.347, 7.832, 16.176], [-0.592, 6.502, 16.712], [-2.934, 4.506, 17.295]]}, "structure_relaxed_in_r2scan": {"lattice_angstrom": [[2.555, 5.11, 0.0], [-7.665, 5.11, 0.0], [-4.532, 0.146, 30.243]], "species": ["Sn", "V", "Sn", "Sn", "Sn", "V", "V", "Sn", "V", "Sn", "V", "V", "N", "N", "N", "N", "B", "B", "B", "B", "B", "B", "B", "B", "N", "N", "N", "N", "N", "N", "N", "N", "B", "B", "B", "B", "B", "B", "B", "B", "N", "N", "N", "N", "N", "N", "N", "N", "B", "B", "B", "B", "B", "B", "B", "B", "N", "N", "N", "N", "N", "N", "N", "N", "B", "B", "B", "B", "B", "B", "B", "B", "N", "N", "N", "N", "N", "N", "N", "N", "B", "B", "B", "B", "B", "B", "B", "B", "N", "N", "N", "N", "N", "N", "N", "N", "B", "B", "B", "B", "B", "B", "B", "B", "N", "N", "N", "N", "N", "N", "N", "N", "B", "B", "B", "B", "B", "B", "B", "B", "N", "N", "N", "N", "N", "N", "N", "N", "B", "B", "B", "B", "B", "B", "B", "B", "N", "N", "N", "N", "N", "N", "N", "N", "B", "B", "B", "B", "B", "B", "B", "B", "N", "N", "N", "N", "V", "Sn", "Sn", "V", "V", "Sn", "Sn", "V", "Sn", "Sn", "Sn", "Sn", "Sn", "Sn", "V", "Sn", "V", "V", "Sn", "V", "Sn", "Sn", "Sn", "Sn"], "cartesian_positions_angstrom": [[-3.239, 8.097, -11.846], [-2.805, 3.364, -11.829], [-1.026, 5.736, -11.767], [-4.607, 5.569, -11.42], [-0.26, 2.026, -11.05], [-5.021, 7.53, -9.652], [-1.434, 3.998, -9.556], [1.464, 4.713, -9.45], [-0.181, 6.665, -9.216], [-4.13, 3.768, -9.205], [-2.745, 6.106, -9.279], [-6.244, 5.463, -9.011], [-1.29, 2.585, -8.132], [-6.32, 7.4, -8.127], [-1.298, 5.329, -8.102], [-3.826, 7.535, -8.108], [0.027, 2.484, -7.362], [-0.118, 5.194, -7.205], [-5.125, 7.567, -7.231], [-2.467, 5.19, -7.193], [-2.414, 2.582, -7.197], [-7.425, 5.096, -7.186], [-2.75, 7.636, -7.133], [-5.36, 5.094, -7.138], [0.018, 3.86, -6.401], [-2.571, 3.873, -6.356], [-0.001, 1.251, -6.332], [-5.108, 8.917, -6.348], [-5.122, 3.813, -6.322], [0.017, 6.421, -6.291], [-2.558, 6.409, -6.269], [-5.1, 6.338, -6.273], [1.273, 3.846, -5.464], [-1.257, 3.846, -5.444], [-3.83, 3.843, -5.429], [-1.259, 1.271, -5.42], [-6.396, 6.388, -5.402], [-1.263, 6.416, -5.386], [-3.861, 8.916, -5.395], [-3.85, 6.364, -5.378], [-1.265, 2.567, -4.53], [1.269, 2.564, -4.53], [-1.27, 5.116, -4.519], [1.285, 5.107, -4.519], [-3.83, 2.575, -4.508], [-6.398, 5.097, -4.512], [-3.836, 5.099, -4.502], [-3.846, 7.655, -4.498], [-5.124, 7.667, -3.608], [-0.001, -0.004, -3.608], [-2.553, 5.104, -3.611], [-2.558, 7.668, -3.605], [-5.119, 5.104, -3.606], [0.002, 2.562, -3.618], [0.009, 5.108, -3.617], [-2.547, 2.562, -3.616], [-5.11, 8.942, -2.71], [0.0, 1.278, -2.71], [-2.555, 6.387, -2.71], [-5.11, 3.832, -2.71], [-5.11, 6.387, -2.71], [0.0, 3.832, -2.71], [0.0, 6.387, -2.71], [-2.555, 3.832, -2.71], [-3.832, 6.387, -1.807], [-3.832, 8.942, -1.807], [-1.278, 3.832, -1.807], [-1.278, 6.387, -1.807], [-3.832, 3.832, -1.807], [-6.387, 6.387, -1.807], [1.278, 3.832, -1.807], [-1.278, 1.278, -1.807], [-3.832, 7.665, -0.903], [-6.387, 5.11, -0.903], [-1.278, 5.11, -0.903], [-1.278, 7.665, -0.903], [-3.832, 5.11, -0.903], [-6.387, 7.665, -0.903], [1.278, 5.11, -0.903], [-1.278, 2.555, -0.903], [-2.555, 5.11, 0.0], [-2.555, 7.665, 0.0], [0.0, 2.555, 0.0], [0.0, 5.11, 0.0], [-2.555, 2.555, 0.0], [-5.11, 5.11, 0.0], [-5.11, 7.665, 0.0], [0.0, 0.0, 0.0], [-2.555, 6.387, 0.903], [-5.11, 3.832, 0.903], [0.0, 3.832, 0.903], [0.0, 6.387, 0.903], [-2.555, 3.832, 0.903], [-5.11, 6.387, 0.903], [-5.11, 8.942, 0.903], [0.0, 1.278, 0.903], [-1.278, 3.832, 1.807], [-1.278, 6.387, 1.807], [-6.387, 6.387, 1.807], [1.278, 3.832, 1.807], [-1.278, 1.278, 1.807], [-3.832, 3.832, 1.807], [-3.832, 6.387, 1.807], [-3.832, 8.942, 1.807], [-1.278, 5.11, 2.71], [-1.278, 7.665, 2.71], [-6.387, 7.665, 2.71], [1.278, 5.11, 2.71], [-1.278, 2.555, 2.71], [-3.832, 5.11, 2.71], [-3.832, 7.665, 2.71], [-6.387, 5.11, 2.71], [0.002, 2.551, 3.607], [0.003, 5.117, 3.603], [-5.113, 5.103, 3.623], [-5.11, 7.657, 3.616], [0.002, -0.007, 3.613], [-2.555, 2.561, 3.606], [-2.557, 5.12, 3.614], [-2.557, 7.663, 3.62], [0.008, 3.836, 4.495], [-2.555, 3.84, 4.509], [-5.109, 8.932, 4.512], [-0.006, 1.27, 4.51], [0.008, 6.402, 4.51], [-2.551, 6.394, 4.529], [-5.119, 3.822, 4.528], [-5.123, 6.378, 4.521], [-1.271, 3.853, 5.37], [1.29, 3.816, 5.393], [-3.844, 3.852, 5.418], [-1.272, 1.278, 5.414], [-1.252, 6.406, 5.417], [-3.848, 6.393, 5.436], [-6.412, 6.366, 5.438], [-3.843, 8.923, 5.454], [1.261, 2.535, 6.298], [-1.259, 5.117, 6.292], [-3.842, 5.1, 6.32], [1.261, 5.124, 6.294], [-1.264, 2.58, 6.329], [-6.418, 5.085, 6.359], [-3.838, 7.651, 6.347], [-3.805, 2.567, 6.344], [-2.528, 2.739, 7.11], [-2.547, 5.2, 7.135], [0.004, 4.9, 7.149], [0.034, 2.82, 7.164], [-5.168, 10.072, 7.22], [-5.145, 7.614, 7.283], [-5.143, 5.087, 7.315], [-2.555, 7.665, 7.307], [-2.583, 6.355, 8.063], [-5.32, 8.871, 8.074], [-5.196, 6.352, 8.163], [-5.049, 3.821, 8.167], [0.642, 4.16, 9.016], [0.234, 1.412, 9.066], [-2.043, 3.751, 9.081], [-3.767, 6.046, 9.458], [-4.586, 3.652, 9.928], [-4.687, 8.45, 10.297], [-0.493, 6.379, 10.182], [1.776, 5.439, 11.498], [-5.681, 5.701, 11.583], [-0.183, 3.191, 11.639], [-2.781, 4.374, 12.313], [-2.68, 7.503, 12.656], [0.133, 6.172, 13.467], [-5.393, 8.676, 13.522], [0.376, 1.331, 13.688], [-4.991, 5.448, 14.63], [-2.262, 5.665, 14.718], [-3.508, 3.238, 14.795], [-0.743, 3.465, 15.09], [-6.092, 7.571, 16.159], [2.419, 5.221, 16.179], [-3.328, 7.817, 16.163], [-0.686, 6.464, 16.752], [-3.059, 4.517, 17.225]]}}], "notes_on_the_results": {"notes": ["the search could add or remove atoms at the chemical potentials given, as if from a reservoir, and the interface energy includes what that gained; had the two crystals been their only source, with pure elements left over, the same cells would give 4.43 J/m², or less if those elements reacted in turn"]}, "run_times": ["structure search with the learned potential PET-MAD (180 atoms): 1,085 s on 16 vCPUs (AMD EPYC).", "r²SCAN relaxation in our DFT code (180 atoms): 318 s on 16 vCPUs (AMD EPYC).", "r²SCAN single point in our DFT code (180 atoms): 1,176 s on 16 vCPUs (AMD EPYC)."]}